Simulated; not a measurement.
{"property": "formation energy and charge levels of a defect in a 2D semiconductor or insulator", "host": "monolayer MoS₂ (2H)", "formula": "MoS2", "defect": "O on a site of S beside a vacancy on a site of S in the same plane of atoms", "symbol": "O_S–v_S", "series": ["Atoms on a site of S, beside a vacancy on a site of S in the same plane of atoms, in monolayer MoS₂, with what is put in changing", "Monolayers with O on the site of an anion beside a vacancy on the site of an anion in the same plane of atoms, with the host changing"], "method": "Plane-wave PAW DFT in our DFT code, on a free-standing monolayer that repeats only in its plane, with no symmetry and no vibrations. r²SCAN+rVV10 made 69 rough relaxations in a cell of 48 sites at one k-point, from different sites, remade bonds, random moves and net spins, and from the lowest neutral shapes among 120 relaxations in the learned potential PET-MAD and in another. r²SCAN+rVV10 relaxed the lowest few at each charge in the main cell of 108 sites at Γ, and HSE06, which has no dispersion here, relaxed the lowest few of those, and each charge's shape at the next. r²SCAN+rVV10 also tried HSE06's lowest. rev-vdW-DF2 relaxed only r²SCAN+rVV10's lowest, or failing that HSE06's. Each of these three functionals has its own lattice, which is held. Forces were brought under 0.025 eV/Å. The charges from −2 to +2 were tried. The screened hybrid is a single point on HSE06's structure. It is r²SCAN with a share of exact exchange that follows the sheet's calculated screening, from 6% at short range to 100% at long range. Spin–orbit coupling is only in the values that name it, which are single points with any moment along the normal. Each listed charge's lowest state in the main cell was tested by our DFT code's search for lower electronic states. A charged cell is corrected to a lone defect by our own form of the dielectric-slab correction (after Komsa and others, Phys. Rev. X 4, 031044), with r²SCAN+rVV10's static polarisabilities and the far atoms' potentials.", "lab_check_and_known_error": "This kind missed its lab check for levels, sites and ionisation energies, and passed it for the type of doping. The levels were measured by tunnelling in Mo and W dichalcogenides on substrates, while these sheets are free, and are themselves uncertain by 0.1 to 0.35 eV. With spin–orbit shifts added, HSE06's one-electron levels missed 21 measured depths by 0.30 eV on average (14% of the gap, against a mark of 10%), mostly by being shallower, and ordered 87% of clearly different pairs rightly. Its charge transition levels missed 12 by 0.29 eV (15%), the screened hybrid's by 0.27 (14%), and both ordered only 55% rightly. HSE06 had the measured type of doping in 24 of 26 cases, and the site, shape or spin in 10 of 14, some of them measured on thicker crystals, and two hosts' ionisation energies missed by 3% on average. Before doubtful measurements were set aside those were 25 of 29, 10 of 15 and, for three hosts, 6%. No formation energy was checked against a measurement. In r²SCAN+rVV10, and mostly in Mo and W dichalcogenides, a cell about twice as large moved formation energies and levels by 0.02 eV on average (under 1% of the mean energy or gap), though a shallow carrier's can move by 0.2. In that functional VASP repeated 49 formation energies to 0.02 eV on average (0.7% of their mean size), and 99 levels to under 0.01 eV (0.3% of the gap). In 59 cases from across this kind, a search with three times the starts found an HSE06 state that was over 0.1 eV lower (4% of a typical gap) at 10 of 195 charges, by up to 0.85 eV, though at none in a Mo or W dichalcogenide.", "definitions": "A defect counts as named while its guests stay near their sites and no other atom leaves its own by most of a bond. Other defects of the same atoms, such as swaps, weren't searched in full. Charge transition levels are thermodynamic, between the lowest shapes and spins found at each charge, and include the weakly screened energy of charging a sheet in vacuum. Of the band gaps, only the screened hybrid's and G₀W₀'s have that energy too, so a level just beyond another method's edge (a negative depth) can be inside a free sheet's gap. The screened hybrid's depths can be a few tenths of an eV too large, as its gap is mostly wider than G₀W₀'s and lacks spin–orbit coupling. A substrate or a dielectric would narrow the gap, and make donors and acceptors shallower. A carrier spreads over the cell if its mean weight on the outer half of the atoms is over 60% of that on all. A charge that is only such a carrier isn't counted, and a method that doesn't hold a charge has no value for its levels. A defect that is positive at mid-gap acts as a donor, and one that is negative as an acceptor, while a neutral one may still be a deep trap. There two charges are given where a level lies within 0.1 eV, and a neutral defect's spread carrier counts as given up. The screening length is 2π times the in-plane polarisability. One-electron levels are Kohn–Sham eigenvalues above that method's valence band, aligned by the far atoms with no charge correction. They're among the ten bands on either side of the last filled one, less those that spread over the cell. Without spin or spin–orbit coupling each holds two electrons. HSE06's solid reservoirs have r²SCAN+rVV10's cells, which are scaled to its own minimum unless they hold layers, chains or molecules. In a limit that is rich in one of the host's elements, the monolayer sets the other's, and no further compound is considered. A method in which the monolayer is unstable against its elements has no such limits. Heights count from the bent sheet, and nearest atoms are in Å from the defect's middle, with z along the normal. Moments are Hirshfeld's. A small v is a vacancy.", "notes": ["O_S–v_S(-1) has opposed moments in HSE06, which favours them, so it may be a broken-symmetry stand-in for the true spin state. Its largest moment is 0.7 μB there, and 0.6 in r²SCAN+rVV10.", "In HSE06 the level to the charge +2 lies well inside the valence band, and isn't listed.", "In r²SCAN+rVV10 the level to the charge -2 lies well inside the conduction band, and isn't listed."], "host_values": {"lattice_constants_Å": {"HSE06": [3.15], "r²SCAN+rVV10": [3.172], "rev-vdW-DF2": [3.17]}, "bonds_in_HSE06_Å": {"Mo–S": [2.39]}, "band_gap_eV": {"HSE06": 2.22, "screened hybrid": 2.75, "r²SCAN+rVV10": 1.77, "rev-vdW-DF2": 1.73, "r²SCAN+rVV10 with spin–orbit coupling": 1.73, "G₀W₀ from r²SCAN, on HSE06's structure": 2.49}, "valence_band_from_the_vacuum_eV": {"HSE06": -6.38, "screened hybrid": -6.66, "r²SCAN+rVV10": -6.16, "rev-vdW-DF2": -6.16, "r²SCAN+rVV10 with spin–orbit coupling": -6.12}, "static_screening_length_in_r²SCAN+rVV10_Å": 42.2, "formation_energy_eV_per_formula_unit": {"HSE06": -2.92, "r²SCAN+rVV10": -2.78, "rev-vdW-DF2": -2.68}}, "formation_energy_when_neutral_eV": {"from O₂ gas and α-S": {"HSE06": 1.88, "r²SCAN+rVV10": 1.59, "rev-vdW-DF2": 1.44}, "on the two limits": "They are lower bounds, since a guest's own compounds with the host's elements may form first, which can raise them by several eV.", "Mo-rich, with O from O₂ gas": {"HSE06": -1.04, "r²SCAN+rVV10": -1.19, "rev-vdW-DF2": -1.23}, "S-rich, with O from O₂ gas": {"HSE06": 1.88, "r²SCAN+rVV10": 1.59, "rev-vdW-DF2": 1.44}}, "energy_to_part_it_into_its_two_neutral_defects_eV": {"HSE06": 0.02, "r²SCAN+rVV10": 0.03, "rev-vdW-DF2": 0.03}, "charge_with_the_Fermi_level_at_mid_gap": {"HSE06": "0", "screened hybrid": "0", "r²SCAN+rVV10": "0", "rev-vdW-DF2": "0"}, "charges_stable_within_the_gap": {"HSE06": [0, -1], "screened hybrid": [1, 0, -1]}, "charge_transition_levels": [{"transition": "(+1/0)", "from_the_vacuum_eV": {"HSE06": -6.44, "screened hybrid": -6.44, "r²SCAN+rVV10": -6.35, "rev-vdW-DF2": -6.41, "r²SCAN+rVV10 with spin–orbit coupling": -6.35}, "above_the_valence_band_eV": {"HSE06": -0.06, "screened hybrid": 0.22, "r²SCAN+rVV10": -0.19, "rev-vdW-DF2": -0.25, "r²SCAN+rVV10 with spin–orbit coupling": -0.23}, "below_the_conduction_band_eV": {"HSE06": 2.29, "screened hybrid": 2.53, "r²SCAN+rVV10": 1.96, "rev-vdW-DF2": 1.98, "r²SCAN+rVV10 with spin–orbit coupling": 1.96}}, {"transition": "(0/-1)", "from_the_vacuum_eV": {"HSE06": -4.64, "screened hybrid": -4.61, "r²SCAN+rVV10": -4.6, "rev-vdW-DF2": -4.55, "r²SCAN+rVV10 with spin–orbit coupling": -4.6}, "above_the_valence_band_eV": {"HSE06": 1.73, "screened hybrid": 2.05, "r²SCAN+rVV10": 1.56, "rev-vdW-DF2": 1.61, "r²SCAN+rVV10 with spin–orbit coupling": 1.53}, "below_the_conduction_band_eV": {"HSE06": 0.49, "screened hybrid": 0.7, "r²SCAN+rVV10": 0.21, "rev-vdW-DF2": 0.12, "r²SCAN+rVV10 with spin–orbit coupling": 0.2}}], "agreement_of_the_methods": "HSE06, r²SCAN+rVV10 and rev-vdW-DF2 agree on the sign of the formation energy from the elements, and span 0.44 eV, or 23% of the largest. HSE06, screened hybrid, r²SCAN+rVV10 and rev-vdW-DF2 agree on its charge at mid-gap. From the vacuum, the 4 functionals' (+1/0) levels span 0.09 eV, or 4% of HSE06's gap. From the vacuum, the 4 functionals' (0/-1) levels span 0.09 eV, or 4% of HSE06's gap.", "states": [{"charge": 1, "method": "HSE06", "net_spin_μB": 1, "structure": "One O lies 0.54 Å inwards from a site of S, with 3 Mo at 2.00 and 2.04 (×2) Å. A site of S is empty, and around it Mo–Mo is 3.11, 3.13 and 3.22 Å, against 3.15 Å in the perfect sheet. The two sites are 3.15 Å apart, in one plane of atoms.", "largest_moments_μB": ["Mo 0.25", "Mo 0.24", "Mo 0.12", "Mo 0.05"], "Bader_charges_e": ["O -1.08"], "one_electron_levels_in_the_gap_eV": {"HSE06": ["1.43: up, empty, 70% on Mo, 29% on S", "1.47: up, empty, 69% on Mo, 27% on S", "0.54: down, empty, 68% on Mo, 30% on S", "1.76: down, empty, 70% on Mo, 28% on S", "1.84: down, empty, 71% on Mo, 28% on S"], "r²SCAN+rVV10 with spin–orbit coupling": ["0.15: empty", "1.12: empty", "1.17: empty", "1.24: empty", "1.32: empty"]}, "charge_correction_eV": 0.75, "nearest_atoms": ["O 0.78 -1.35 0.92", "Mo -0.69 -0.52 -0.15", "Mo 2.28 -0.49 -0.15", "Mo 0.80 -3.13 -0.11", "Mo -2.33 2.25 -0.08", "Mo 0.78 2.24 -0.12", "S 0.78 -1.40 -1.79", "S 2.25 1.27 1.46", "S -2.22 -1.31 1.46", "S 3.84 -1.36 1.47", "S 0.77 4.00 1.48", "S -3.84 1.35 1.50", "S -0.73 -4.04 1.49", "S 2.34 -4.04 1.48", "S -2.31 4.02 1.50", "S -0.79 1.34 -1.62"]}, {"charge": 0, "method": "HSE06", "net_spin_μB": 0, "structure": "One O lies 0.55 Å inwards and 0.06 Å sideways from a site of S, with 3 Mo at 2.02 (×2) and 2.06 Å. A site of S is empty, and around it Mo–Mo is 3.02, 3.04 and 3.12 Å, against 3.15 Å in the perfect sheet. The two sites are 3.15 Å apart, in one plane of atoms.", "Bader_charges_e": ["O -1.08"], "one_electron_levels_in_the_gap_eV": {"HSE06": ["0.12: filled, 63% on Mo, 35% on S", "1.83: empty, 70% on Mo, 28% on S", "1.89: empty, 71% on Mo, 27% on S"], "r²SCAN+rVV10 with spin–orbit coupling": ["0.09 (×2): filled", "1.29 (×2): empty", "1.36 (×2): empty"]}, "nearest_atoms": ["O 0.77 -1.34 0.90", "Mo -0.69 -0.48 -0.20", "Mo 2.28 -0.51 -0.16", "Mo 0.80 -3.13 -0.13", "Mo -2.28 2.21 -0.13", "Mo 0.74 2.20 -0.15", "S 0.78 -1.40 -1.81", "S 2.21 1.25 1.44", "S -2.21 -1.29 1.44", "S 0.75 3.96 1.46", "S -3.80 1.33 1.48", "S 3.84 -1.37 1.46", "S -2.29 3.98 1.47", "S -0.72 -4.04 1.48", "S 2.33 -4.04 1.47", "S -0.78 1.32 -1.71"]}, {"charge": -1, "method": "HSE06", "net_spin_μB": 1, "structure": "One O lies 0.56 Å inwards and 0.05 Å sideways from a site of S, with 3 Mo at 2.04 Å. A site of S is empty, and around it Mo–Mo is 3.02 and 3.16 (×2) Å, against 3.15 Å in the perfect sheet. The two sites are 3.15 Å apart, in one plane of atoms.", "largest_moments_μB": ["Mo 0.66", "Mo 0.57", "Mo -0.32", "Mo -0.09"], "Bader_charges_e": ["O -1.09"], "one_electron_levels_in_the_gap_eV": {"HSE06": ["0.15: up, filled, 65% on Mo, 33% on S", "0.94: up, filled, 70% on Mo, 29% on S", "0.36: down, filled, 68% on Mo, 31% on S"], "r²SCAN+rVV10 with spin–orbit coupling": ["0.02: filled", "0.07: filled", "0.17: filled", "0.33: filled", "1.07: filled", "1.65: empty"]}, "charge_correction_eV": 0.77, "nearest_atoms": ["O 0.77 -1.35 0.87", "Mo 2.29 -0.50 -0.16", "Mo -0.72 -0.51 -0.25", "Mo 0.81 -3.12 -0.15", "Mo -2.26 2.23 -0.13", "Mo 0.75 2.28 -0.19", "S 0.83 -1.40 -1.84", "S 2.20 1.29 1.42", "S -2.21 -1.29 1.44", "S -3.79 1.34 1.48", "S 3.85 -1.36 1.46", "S -2.27 4.00 1.47", "S 0.75 4.00 1.46", "S -0.72 -4.02 1.46", "S 2.33 -4.03 1.46", "S -0.77 1.33 -1.73"]}], "run_times": ["r²SCAN+rVV10 single point in our DFT code (48 atoms): 16 s on 4 vCPUs (AMD EPYC).", "r²SCAN+rVV10 rough relaxations of the search, up to eight in turn, in our DFT code, 18 runs (47 atoms): 25 to 1,212 s each on 4 vCPUs (AMD EPYC, Intel Xeon).", "relaxations with a learned potential, and not DFT (47 atoms): 6 s on one shared H100.", "relaxations with the learned potential PET-MAD, and not DFT (47 atoms): 85 s on 16 vCPUs (AMD EPYC).", "r²SCAN+rVV10 single point in our DFT code, 5 runs (107 to 108 atoms): 28 to 206 s each on 16 vCPUs (AMD EPYC, Intel Xeon).", "r²SCAN+rVV10 relaxation in our DFT code, 9 runs (107 atoms): 65 to 168 s each on 16 vCPUs (AMD EPYC, Intel Xeon).", "HSE06 single point in our DFT code (108 atoms): 13 s on one H200.", "HSE06 relaxation in our DFT code, 3 runs (107 atoms): 14 to 25 s each on one H200.", "HSE06 relaxation in our DFT code (107 atoms): 605 s on 16 vCPUs (Intel Xeon).", "HSE06 search for a lower electronic state in our DFT code (107 atoms): 4,195 s on 32 vCPUs (AMD EPYC 9755).", "screened hybrid single point in our DFT code (108 atoms): 24 s on one H200.", "screened hybrid single point with a search for a lower electronic state in our DFT code (107 atoms): 1,026 s on 32 vCPUs (AMD EPYC).", "rev-vdW-DF2 single point in our DFT code (108 atoms): 30 s on 16 vCPUs (AMD EPYC).", "rev-vdW-DF2 relaxation with a search for a lower electronic state in our DFT code, 4 runs (107 atoms): 62 to 227 s each on 16 vCPUs (AMD EPYC, Intel Xeon).", "HSE06 search for a lower electronic state in our DFT code, 3 runs (107 atoms): 1,085 to 1,866 s each on 16 vCPUs (AMD EPYC, Intel Xeon).", "r²SCAN+rVV10 search for a lower electronic state in our DFT code, 3 runs (107 atoms): 242 to 397 s each on 16 vCPUs (AMD EPYC, Intel Xeon).", "screened hybrid single point with a search for a lower electronic state in our DFT code, 3 runs (107 atoms): 36 to 102 s each on one H200.", "r²SCAN+rVV10 spin–orbit single point in our DFT code (108 atoms): 11 s on one H200.", "r²SCAN+rVV10 spin–orbit single point with a search for a lower electronic state in our DFT code, 3 runs (107 atoms): 15 to 33 s each on one H200."]}